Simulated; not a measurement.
{"formula": "Li2MgBr4", "space_group": "Cmmm", "property": "point defect", "of": {"defect": "Eu on Li's site"}, "method": {"name": "HSE06 supercell at one k-point, with the atoms held where r²SCAN left them after a search in PBEsol, and corrected for its size", "program": "VASP 6.6.1, with our DFT code for the band gap and the permittivities, and pydefect 0.10.1 for the correction", "known_error": "Levels of a 4f shell weren't checked against measurement, but in r²SCAN Eu's lay 1.1 and 2.9 eV nearer the valence band, in two crystals, than an empirical model of spectra puts them."}, "notes": ["Charges from +2 to −4 were calculated, in a supercell of 56 atoms whose images lie 11.0 Å apart. There, at one mean-value k-point, away from Γ, VASP relaxed 27 defect structures with PBEsol, and then, with r²SCAN, the best at each charge that the defect held. A relaxation stops, often at its first step in the second functional, once it is predicted to gain under 4 meV more in the first or 8 meV in the second, and that gain is counted. One that runs out of steps may have up to 50 meV left. The size correction (after Kumagai and Oba) uses a static permittivity of 9.3 to 10.4 by axis.", "VASP then ran HSE06 on five of the defect's structures and on the perfect cell, with the atoms held. Those are the states that were stable in r²SCAN or might become so, with any other spin that lay lowest in PBEsol but that neither of the two could hold, and the hybrid hasn't tested any other charge. The valence-band top is the perfect cell's highest level, moved by r²SCAN's step from its k-point to the true top, and the gap of 5.8 eV is HSE06's by our DFT code.", "Where Eu has a partly filled d or f shell, its levels are less sure, since its structures and spins come from semilocal functionals, and a hybrid too can misplace such a shell. Spin–orbit coupling is left out, though it is strong in the f shell of Eu.", "Each charge's spin was set by Hund's rule. Only the nearest neighbours are listed, so longer bonds may be left out.", "The remaining notes are on the crystal's structure and ground state.", "The gap of a halide in r²SCAN is typically 25 to 35% too narrow, by our tests."], "caution": "Some of these results are doubtful; see the notes after them.", "structure": {"cell": {"a": 7.791, "b": 11.025, "c": 3.864}, "sites": [["Li", "4e", 0.25, 0.25, 0], ["Mg", "2c", 0.5, 0, 0.5], ["Br", "4g", 0.2615, 0, 0], ["Br", "4j", 0, 0.2579, 0.5]], "relaxed_in": "r²SCAN", "starting_structure": "a calculated one from the Materials Project"}, "values": {"host_band_gap_eV": 5.8, "stable_charges": [2, 1, -1], "further_charges_may_be_stable": true, "transition_levels": [{"charges": "+2/+1", "above_valence_band_eV": 0.76, "below_conduction_band_eV": 5.04}, {"charges": "+1/-1", "above_valence_band_eV": 5.27, "below_conduction_band_eV": 0.54}]}, "ground_state": {"method": "r²SCAN", "program": "our DFT code", "energy_above_hull_meV_per_atom": 2, "magnetic_order": "none"}, "notes_on_the_results": {"notes": ["As the Fermi level rises through the gap, the defect's charge goes from +2 to +1, then −1. (+2/+1) lies 0.76 eV above the valence-band top and 5.04 eV below the conduction-band bottom. (+1/−1) lies 5.27 eV above the valence-band top and 0.54 eV below the conduction-band bottom. It takes more than one electron at once, but there the charge 0 lies 0.04 eV higher, so near that a negative U isn't shown.", "Counting from the valence-band top, the study from r²SCAN's energies, in the same gap, has (+2/+1) at 1.18 eV; (+1/0) at 5.28 eV; (0/−1) at 5.43 eV.", "At a charge of +2, with six unpaired electrons and 97% of the atoms' spin on one Eu, it has 6 Br at 2.83 to 2.87 Å, where Li had 6 Br at 2.75 Å. At a charge of +1, with seven unpaired electrons and 99% of the atoms' spin on one Eu, it has 6 Br at 2.92 Å, where Li had 6 Br at 2.75 Å. At a charge of −1, with seven unpaired electrons and 99% of the atoms' spin on one Eu, it has 6 Br at 2.85 to 3.23 Å and 2 Mg at 3.36 Å, where Li had 6 Br at 2.75 Å, and lies 0.5 Å off the site, and 2 Br atoms have moved 0.7 to 1.0 Å off their sites.", "HSE06 often makes so wide a gap too narrow, by a few tenths of an eV or, in the widest, by over 2 eV, so levels may lie further from one edge or both than is given, and one just inside the true gap may be missed.", "The remaining notes are on the crystal's structure and ground state.", "Learned potentials relaxed some other structures of this formula and put them higher, and DFT didn't calculate them, so one may still be lower."]}, "run_times": {"this_property": ["Our DFT code, r²SCAN single point (7 atoms, 54 k-points): 5 s on 4 vCPUs (Intel Xeon).", "Our DFT code, HSE06 single point with band energies (7 atoms, 45 k-points, bands at 1 k-point): 10 s on 16 vCPUs (Intel Xeon).", "Our DFT code, r²SCAN single point with band energies (7 atoms, 128 k-points, bands at 4 k-points): 6 s on 4 vCPUs (Intel Xeon).", "Our DFT code, r²SCAN DFPT Γ-point phonons, permittivity and Born charges with their ground state (7 atoms, 54 k-points, further k-points of its own for the field's response): 15 s on 16 vCPUs (AMD EPYC).", "pydefect, finite-size charge corrections, 32 runs: 2 to 3 s each on 4 vCPUs, summing to 80 s.", "Its runs, timed or not, include those on the perfect crystal, and the semilocal search for the defect's structures."]}}